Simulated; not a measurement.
{"formula": "Ti3Fe2Co", "space_group": "P-3m1", "property": "electric field gradients and quadrupole couplings", "method": {"name": "r²SCAN", "program": "dft", "known_error": "In our tests on 74 crystals, none a known magnet or with a U, 83 quadrupole couplings lay typically 10% from the measured ones, but small ones can be far off, and in four salts with nearly degenerate d orbitals Fe's Mössbauer splittings were mostly 1.6 to 3 times too large."}, "notes": ["The gradients are for atoms at rest. Vzz is the tensor's principal value of largest size. A coupling is the size of eQVzz/h, for the isotope's tabulated quadrupole moment Q (Stone, IAEA, INDC(NDS)-0833, 2021). A site's number counts its element's sites in the structure's order.", "The gradients are those of the magnetic state, whose order, uneven filling of the orbitals or slight distortion can give a site a gradient or an asymmetry that the structure's symmetry forbids. Where it makes a site's atoms differ, the largest is given. An NQR line leaves out the hyperfine field of that order, which would split it.", "The remaining notes are on the crystal's structure and ground state.", "r²SCAN puts the magnetic metals Cr, Fe and Co too low in energy beside many of their compounds, so one that has been made can seem unstable, most of all where that element is among its competing phases.", "r²SCAN can give a metal moments that are too large, or that the real one lacks, and can choose the wrong order."], "structure": {"cell": {"a": 4.205, "c": 10.304}, "sites": [["Ti", "2c", 0, 0, 0.2478], ["Ti", "2d", "1/3", "2/3", 0.0818], ["Ti", "2d", "1/3", "2/3", 0.5837], ["Fe", "1a", 0, 0, 0], ["Fe", "1b", 0, 0, 0.5], ["Fe", "2d", "1/3", "2/3", 0.8326], ["Co", "2d", "1/3", "2/3", 0.3329]], "relaxed_in": "r²SCAN", "starting_structure": "a calculated one from the Alexandria database"}, "values": {"sites": {"Ti1": {"Vzz_1e21_V_per_m2": -0.11, "asymmetry": 0.0, "isotope": "49Ti", "quadrupole_coupling_size_MHz": 0.678, "highest_NQR_line_MHz": 0.145}, "Ti2": {"Vzz_1e21_V_per_m2": 0.34, "asymmetry": 0.0, "isotope": "49Ti", "quadrupole_coupling_size_MHz": 2.03, "highest_NQR_line_MHz": 0.434}, "Ti3": {"Vzz_1e21_V_per_m2": -0.32, "asymmetry": 0.0, "isotope": "49Ti", "quadrupole_coupling_size_MHz": 1.88, "highest_NQR_line_MHz": 0.403}, "Fe1": {"Vzz_1e21_V_per_m2": 0.13, "asymmetry": 0.0}, "Fe2": {"Vzz_1e21_V_per_m2": -0.15, "asymmetry": 0.0}, "Fe3": {"Vzz_1e21_V_per_m2": -0.07, "asymmetry": 0.0}, "Co": {"Vzz_1e21_V_per_m2": -0.12, "asymmetry": 0.0, "Vzz_axis": "along c (towards a neighbouring Ti)", "isotope": "59Co", "quadrupole_coupling_size_MHz": 1.19, "highest_NQR_line_MHz": 0.255}}}, "ground_state": {"method": "r²SCAN", "program": "dft", "energy_above_hull_meV_per_atom": 4, "magnetic_order": "ferrimagnetic"}, "notes_on_the_results": {"notes": ["By Löwdin's projections, Co's d orbitals hold 7.82 electrons, and dxy + dx²−y² − (dxz + dyz)/2 − dz² is 0.00, with z along the axis of Vzz. These counts move charge from anions to cations, so they compare only between sites with like neighbours, and to about 0.03 electron. A positive imbalance makes Vzz more positive, but uneven p orbitals, which aren't counted, often outweigh it.", "At Ti1, Ti2, Ti3, Fe1, Fe2 and Fe3, a coarser mesh of k-points may change the gradient by up to a quarter, or by 0.04 × 10²¹ V/m² where it is small."]}, "run_times": {"this_property": ["r²SCAN single point with electric field gradients, 2 runs (12 atoms, spin-polarised): 42 s (576 k-points) and 67 s (1,125 k-points) on 16 vCPUs.", "r²SCAN single point (12 atoms, 576 k-points, spin-polarised): 30 s on 16 vCPUs (AMD EPYC).", "Together these used 37 vCPU-minutes."]}}